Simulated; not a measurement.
{"formula": "YbAg2Sn", "space_group": "Fm-3m", "property": "relaxed structure and formation energy", "method": {"name": "r²SCAN", "program": "dft", "known_error": "On alloys and other crystals with few anions or none in our tests, it missed measured formation enthalpies by 0.05 eV per atom and volumes by 1.5% on average. Its competing phases and elements may have used any of our builds. Put on one zero, their energies agreed within 0.13 meV per atom in nine of ten, but about one magnetic run in fifty ended in another state."}, "notes": ["A learned potential took the relaxation's first steps, and DFT finished it. No distortion of lower symmetry was looked for, except any that an order of spins or orbitals brings, so the crystal may be unstable against one.", "The hull is built from a list of measured and predicted phases of these elements, in the same method. Most of those were relaxed by a learned potential and then loosely by DFT, which in a few left the potential's cell as it was.", "In our tests the cohesive energies of 22 transition metals missed by 0.4 eV per atom on average, and a compound carries its elements' errors in proportion.", "The states at the Fermi level are averaged over about 0.1 eV.", "The formation energy is relative to fcc Yb, fcc Ag and grey Sn.", "Our list of phases has no other structure of this formula, so none was compared.", "r²SCAN binds trivalent Yb too weakly, by about 0.6 eV for each Yb atom beyond its usual error, and divalent YbCl₂ by 0.4, in our tests against measurement. It also puts Yb's filled 4f levels too high, which narrows the gap of a compound of divalent Yb or closes it. r²SCAN puts grey tin, the reference for Sn, about 0.1 eV per atom too far below white tin, the metal (against the real difference in Mehl et al., arXiv:2010.07168). So a metal's formation energy can be about 0.1 eV too high for each Sn atom, as our fit to measured intermetallics also finds, with a wide scatter. That changes its energy above the hull only where elemental Sn is a competing phase."], "structure": {"cell": {"a": 6.966}, "sites": [["Yb", "4a", 0, 0, 0], ["Ag", "8c", 0.25, 0.25, 0.25], ["Sn", "4b", 0.5, 0.5, 0.5]], "relaxed_in": "r²SCAN", "before_relaxation": {"source": "a calculated one from the Alexandria database", "space_group": "Fm-3m", "cell": {"a": 6.996}, "sites": [["Yb", "4a", 0, 0, 0], ["Ag", "8c", 0.25, 0.25, 0.25], ["Sn", "4b", 0.5, 0.5, 0.5]]}}, "values": {"formation_energy_eV_per_atom": -0.369, "energy_above_hull_meV_per_atom": 67, "cohesive_energy_eV_per_atom": 3.13, "band_gap_eV": 0.0, "states_at_fermi_level_per_eV_per_atom": 0.43, "unenhanced_sommerfeld_coefficient_mJ_per_K2_per_mol_of_atoms": 1.01, "density_g_per_cm3": 9.97, "volume_Å3_per_atom": 21.12, "magnetic_order": "none", "formation_energy_with_spin_orbit_eV_per_atom": -0.37, "band_gap_with_spin_orbit_eV": 0.0, "states_at_fermi_level_with_spin_orbit_per_eV_per_atom": null, "dimensions_of_bonding": 3, "is_polar": false, "nearest_neighbours_Å": {"Ag–Sn": 3.02, "Yb–Ag": 3.02}, "neighbours": {"Yb": "8 Ag at 3.02 Å and 6 Sn at 3.48 Å", "Ag": "4 Sn at 3.02 Å, 4 Yb at 3.02 Å and 6 Ag at 3.48 Å", "Sn": "8 Ag at 3.02 Å and 6 Yb at 3.48 Å"}, "lowest_mixture_of_other_formulas": [{"formula": "YbAgSn", "space_group": "P-6m2", "share_of_atoms": 0.75, "formation_energy_eV_per_atom": -0.582, "structure_is_from": "the Materials Project"}, {"formula": "Ag", "share_of_atoms": 0.25}], "energy_above_that_mixture_meV_per_atom": 67}, "notes_on_the_results": {"notes": ["The values with spin–orbit coupling rest on a further run, with no atom moved. All the others leave it out. The states vary steeply with energy near the Fermi level, so their average can be far from the density at that level itself.", "The relaxed crystal is itself among the listed phases, one built by analogy.", "No lower state came from starting with parallel or opposed spins."]}, "run_times": {"relaxation_and_ground_state": ["The learned potential PET-MAD, first guess at the structure, which DFT may not use (4 atoms): 12 s on 4 vCPUs (Intel Xeon).", "r²SCAN single point, 9 runs: from 6 s (4 atoms, 8×8×8 k-mesh, light settings) to 21 s (8 atoms, 216 k-points, spin-polarised, light settings) on 4 vCPUs (Intel Xeon), summing to 98 s.", "r²SCAN relaxation, 2 runs (4 atoms): 11 s (432 k-points, 5 steps) and 21 s (14×14×14 k-mesh, 2 steps) on 4 vCPUs (Intel Xeon).", "r²SCAN single point with band energies (4 atoms, 8×8×8 k-mesh, bands at 96 k-points): 12 s on 4 vCPUs (Intel Xeon).", "r²SCAN single point with density of states (4 atoms, 12×12×12 k-mesh): 16 s on 4 vCPUs (Intel Xeon).", "r²SCAN+SOC single point with density of states (4 atoms, 12×12×12 k-mesh): 15 s on 16 vCPUs (Intel Xeon).", "Together these used 15 vCPU-minutes."]}}